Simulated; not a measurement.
{"fragment": "RhCl(PF3)2", "formula": "RhP2ClF6", "covered_by": "CH3*, 10 in the cell, or 6.4 a nm²", "face": "Rh(111)", "about": "Part of a network of reactions for the thermal atomic layer deposition of Rh on itself. The slab was cut from the crystal at rev-vdW-DF2's lattice (a = 3.811 Å), and is 6.6 Å thick, with its lowest 50% of atoms held. In rev-vdW-DF2's tests of this slab with Cl, CO and an adatom, a finer k-mesh than the energies' moved an energy of adsorption by up to 0.01 eV (0.6%), a wider cell (where the site was the same) by 0.04 eV (2.1%), and more held layers by 0.06 eV (3.0%), where the percentages are of those energies' mean size. The clean slab has no moment in rev-vdW-DF2, but r²SCAN+rVV10 has a magnetic state that is 3 meV an atom lower, which isn't used.", "method": "Plane-wave PAW DFT in our DFT code. rev-vdW-DF2 made the structures and vibrations, from starts that learned potentials proposed, and r²SCAN+rVV10, optB88-vdW and RPBE are single points on those structures. optB88-vdW is close kin to rev-vdW-DF2, so their agreement shows little. RPBE has no dispersion, so it binds large fragments too weakly, to the slab and to each other. A star marks what is adsorbed. Energies are electronic, with no zero-point energy unless they say so. PET-MAD ran with D3 dispersion. The slab is Rh100, with its lowest 50 atoms held, in a cell of 1.57 nm² by 25 Å, with a dipole correction. Its k-mesh is 2×2 shifted for structures and 3×3 for energies, which are extrapolated from a Gaussian smearing of 0.2 eV. Each energy had a search for lower electronic states. rev-vdW-DF2's also tested for a magnet, and the other methods have spin only where it found one. In a bond or a structure the slab's atoms are marked (s) and the layer's (l), and z is from the slab's highest atom under the layer alone. Atoms count as bonded within 1.22 times the sum of their covalent radii plus 0.1 Å, and hollows of different stacking aren't told apart. Wavenumbers are with the slab held still, so by the reduced mass the stretch of a bond to one of its atoms is too low, by up to about half where that atom is much the lighter. The layer is held still too, so the stretch of a heavy atom's bond to one of its light atoms can be several times too low. The layer's copies are spectators, and whatever the equation names is added to them. Every structure has that same count, which stay whole on the slab but are arranged anew, and its energy is taken against the layer alone, as its own search arranged it, which needn't be the lowest way. What is added can squeeze the spectators into the rest of a small cell, which can cost more than on a wide face at this coverage. Only a metal atom that is added, bare or in a complex, may bond to spectators, and not if one of its ligands is their like. Any other bond to one counts as another species, and so as another step. Whether such a layer would form, or last at a process's temperature, isn't tested here.", "the_layer_alone_in_rev-vdW-DF2": {"copies_by_their_bonds": {"C to 1 Rh": 5, "C to 3 Rh": 5}}, "known_errors": ["Against 9 binding energies of H, O and small molecules on Ru, Rh and Ir, derived from measurements, the mean absolute error was 0.33 eV (29% of the mean size) in rev-vdW-DF2, 0.49 (43%) in r²SCAN+rVV10, 0.33 (29%) in optB88-vdW and 0.29 (25%) in RPBE. In rev-vdW-DF2, all of them were too strong. RPBE's error is mostly that of NH₃ and two alkanes, which it binds too weakly or not at all. In rev-vdW-DF2, 7 differences between them of over 0.2 eV (0.61 on average) were 25% off, and 100% had the right sign. So rev-vdW-DF2 missed our pass mark (0.2 eV and 25%, with differences under 50% off and 85% right in sign). Trends between faces are barely tested. No measured case had a halogen, a precursor or a large ligand, or was on Mo or a compound.", "In all 26 whole reactions that were checked against tabulated enthalpies (of metal halides, carbonyls and RuO₄), all four methods put the way from the gaseous precursor to the film too far uphill, by a mean 1.6 to 1.9 eV a molecule (47% to 57% of the mean size). Their spread doesn't show this error, and how it's shared among the steps is unknown.", "That check is of clean faces. Among spectators only two values were checked, water's binding among O on Ru and CO's barrier to burning among O on Rh (with 0.44 of a layer, against the measured 0.5), and the mean absolute error was 0.18 eV (20% of the mean size) in rev-vdW-DF2, 0.33 (37%) in r²SCAN+rVV10, 0.18 (21%) in optB88-vdW and 0.27 (30%) in RPBE. These are too few for a pass.", "A lower arrangement may exist. A fragment that is no step's reactant has seldom had such a start.", "Of 161 random states and tops on covered faces, a search twice as long from another seed found one lower by over 0.1 eV for 29 (18%), by 1.12 eV at most, and only a higher one for 25. It found one for 1 of the 2 that had none.", "In 14 random cases with no spin in the narrower cells, VASP's r²SCAN+rVV10 gave the saddles' heights over their two ends within 0.008 eV of this program's on average (1.0% of their mean size), and 0.04 eV at worst."], "search": "The learned potential PET-MAD relaxed 56 starts, and then 48 changes to the lowest. The starts brought the free molecule down onto the layer or into a hole in it, or took its poses from the clean face, so a lower form may lie behind a barrier. Some were set aside, as it broke up (3 starts). Another learned potential relaxed the lowest again. DFT relaxed 4 of the proposed structures.", "reaction": "RhCl(PF3)2(g) → RhCl(PF3)2*", "its_energy_eV": {"covered": {"rev-vdW-DF2": -2.82, "r²SCAN+rVV10": -3.09, "optB88-vdW": -3.12, "RPBE": -0.51, "range": "2.61 eV, 109% of their mean size (0.30 eV without RPBE)", "signs": "agree"}, "clean": {"rev-vdW-DF2": -3.33, "r²SCAN+rVV10": -3.86, "optB88-vdW": -3.39, "RPBE": -1.48}}, "rise_from_the_clean_face_eV": {"rev-vdW-DF2": 0.51, "r²SCAN+rVV10": 0.78, "optB88-vdW": 0.27, "RPBE": 0.97, "range": "0.70 eV, 111% of their mean size (0.51 eV without RPBE)", "signs": "agree"}, "in_rev-vdW-DF2": {"bonded": "Rh to 3 Rh; Cl to 1 Rh", "bonded_on_the_clean_face": "Rh to 3 Rh; Cl to 1 Rh; P to 1 Rh", "bonds_to_the_slab_Å": {"Rh1–Rh(s)": [2.61, 2.64, 2.67], "Cl2–Rh(s)": [2.4]}, "own_bonds_Å": {"Rh1–Cl2": 2.48, "Rh1–P4": 2.19, "F3–P4": 1.58, "P4–F5": 1.58, "P4–F6": 1.6, "Rh1–P8": 2.18, "F7–P8": 1.59, "P8–F9": 1.59, "P8–F10": 1.59}, "bader_charge_e": -0.47, "bader_charges_e": {"Rh1": -0.0, "Cl2": -0.42, "F3": -0.79, "P4": 2.38, "F5": -0.79, "F6": -0.82, "F7": -0.79, "P8": 2.38, "F9": -0.8, "F10": -0.81}, "work_function_eV": {"the_layer_alone": 4.37, "with_it": 5.05}, "wavenumbers_cm-1": "43 52 56 60 63 72 83 97 126 127 175 180 195 198 214 243 256 280 338 346 356 361 479 494 752 777 784 786 808 829", "to_the_nearest_spectators_Å": ["F9–H(l) 2.35", "F9–H(l) 2.41", "F10–H(l) 2.47"], "structure_Å": "Rh1 0.00 0.00 2.01; Cl2 0.26 -2.45 2.27; F3 -2.06 -0.76 4.37; P4 -1.68 0.39 3.35; F5 -1.59 1.56 4.41; F6 -3.18 0.70 2.88; F7 1.14 0.87 4.93; P8 1.52 0.71 3.40; F9 2.84 -0.15 3.64; F10 2.23 2.13 3.25; Rh(s) -1.33 -0.68 -0.13; Rh(s) 0.03 1.65 -0.09; Rh(s) 1.39 -0.65 -0.14; Rh(s) 0.05 -3.01 -0.04; H(l) 4.08 -1.18 1.93; H(l) 4.53 1.07 2.43; H(l) 1.76 4.18 1.95"}, "doubts": ["Some of these results are doubtful; see the notes after them."], "notes_on_the_results": {"doubts": ["On PET-MAD 12 of 64 starts of RhCl(PF3)2* on the clean face broke up, so it may split as it lands. Its state is only the lowest that stayed whole."]}, "run_times": ["a search for a fragment's layers with the learned potential PET-MAD (200 atoms): 8,396 s on 16 vCPUs (Intel Xeon).", "anneals by molecular dynamics, and relaxations with a learned potential, and not DFT (140 atoms): 121 s on one shared H100.", "relaxations with a learned potential, and not DFT, 2 runs (140 to 150 atoms): 2 to 3 s each on one shared H100.", "rev-vdW-DF2 relaxation of a slab in our DFT code, 8 runs (140 to 150 atoms): 254 to 792 s each on 16 vCPUs (Intel Xeon).", "rev-vdW-DF2 single point on a slab in our DFT code, with a search for lower electronic states, 6 runs (140 to 150 atoms): 73 to 5,687 s each on 16 vCPUs (AMD EPYC, Intel Xeon).", "a search for a fragment's poses with the learned potential PET-MAD (110 atoms): 782 s on 16 vCPUs (AMD EPYC).", "a search for a fragment's poses among spectators with the learned potential PET-MAD (150 atoms): 1,968 s on 16 vCPUs (Intel Xeon).", "r²SCAN+rVV10 single point on a slab in our DFT code, with a search for lower electronic states, 4 runs (140 to 150 atoms): 590 to 782 s each on 16 vCPUs (AMD EPYC, Intel Xeon).", "optB88-vdW single point on a slab in our DFT code, with a search for lower electronic states, 4 runs (140 to 150 atoms): 125 to 314 s each on 16 vCPUs (AMD EPYC, Intel Xeon).", "RPBE single point on a slab in our DFT code, with a search for lower electronic states, 4 runs (140 to 150 atoms): 318 to 375 s each on 16 vCPUs (Intel Xeon).", "rev-vdW-DF2 force constants of an adsorbate by finite differences in our DFT code, 2 runs (150 atoms): 796 to 1,433 s each on 16 vCPUs (AMD EPYC).", "rev-vdW-DF2 relaxation with a molecule's height held in our DFT code, with the learned potential PET-MAD choosing the steps (150 atoms): 859 s on 16 vCPUs (Intel Xeon).", "a run of our DFT code that needed more memory (150 atoms): 1,450 s on 16 vCPUs (Intel Xeon).", "rev-vdW-DF2 single point on a slab in our DFT code, with a search for lower electronic states (150 atoms): 674 s on 32 vCPUs (AMD EPYC)."]}